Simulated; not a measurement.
{"formula": "BiCdO2Cl", "space_group": "P2_1/m", "property": "band gap", "method": {"name": "HSE06, without phonons or spin–orbit coupling, but for the values that name the coupling", "program": "dft"}, "notes": ["HSE06's band edges were sought on its k-mesh, at points where the ground state's bands lie at or near their edges, and where its own levels pointed to a narrower gap. So a place that symmetry doesn't fix is usually taken from those bands, and is only rough.", "The change that spin–orbit coupling makes to the gap is from HSE06 made self-consistent with it.", "Coordinates of k are in the reciprocal axes of the conventional cell."], "values": {"band_gap_eV": 4.17, "gap_type": "indirect", "valence_top_at": "near k = (0.19, 0, 0.23)", "conduction_bottom_at": "zone-boundary point k = (0, 0, 0.5)", "least_direct_gap_eV": 4.29, "least_direct_gap_at": "zone-boundary point k = (0, 0, 0.5)", "band_gap_with_spin_orbit_eV": 4.06, "least_direct_gap_with_spin_orbit_eV": 4.19}, "structure": {"cell": {"a": 6.035, "b": 4.132, "c": 7.586, "beta": 101.66}, "sites": [["Bi", "2e", 0.193, 0.25, 0.406], ["Cd", "2e", 0.1616, 0.25, 0.9083], ["O", "2e", 0.956, 0.25, 0.5921], ["O", "2e", 0.9876, 0.25, 0.1467], ["Cl", "2e", 0.5448, 0.25, 0.8171]], "relaxed_in": "r²SCAN+rVV10", "starting_structure": "a measured one from the Crystallography Open Database"}, "ground_state": {"method": "r²SCAN+rVV10", "program": "dft", "energy_above_hull_meV_per_atom": 0, "band_gap_eV": 3.47, "band_gap_with_spin_orbit_eV": 3.37, "magnetic_order": "none"}, "notes_on_the_results": {"notes": ["At their nearest, the two edges' k-points lie 0.28 Å⁻¹ apart."], "on_the_method": {"known_error": "In our tests on crystals other than halides to which it gave 4 to 6 eV, HSE06 missed 14 measured band gaps by 0.4 eV on average, nearly always too narrow, and 28 edges of absorption by as much, either way."}}, "run_times": {"this_property": ["HSE06 single point with band energies, 2 runs (10 atoms): 11 s (24 k-points, bands at 1 k-point) and 19 s (45 k-points, bands at 11 k-points) on 16 vCPUs (AMD EPYC).", "HSE06+SOC single point with band energies (10 atoms, 24 k-points, bands at 1 k-point): 89 s on 16 vCPUs (AMD EPYC).", "Together these used 32 vCPU-minutes."]}}